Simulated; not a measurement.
{"formula": "Zn2MnN3", "space_group": "Cmc2_1", "property": "band gap and magnetic moments under pressure", "method": {"name": "r²SCAN, from cells of slightly less and more volume with the shape and atoms relaxed, at 0 K", "program": "dft", "known_error": "In our tests of r²SCAN on nine mostly stiff crystals without moments, the gap's dE/d ln V was on average 1.0 eV from the measured one and its dE/dP 7 meV per GPa, though a soft crystal's error per GPa can be many times that, and those tests say nothing of a magnet's slopes."}, "notes": ["The remaining notes are on the crystal's structure and ground state.", "r²SCAN can choose the wrong magnetic order, or give one to a crystal that really has none."], "caution": "Some of these results are doubtful; see the notes after them.", "structure": {"cell": {"a": 9.449, "b": 5.494, "c": 5.17}, "sites": [["Zn", "8b", 0.1647, 0.1677, 0], ["Mn", "4a", 0, 0.3343, 0.4875], ["N", "4a", 0, 0.3613, 0.8431], ["N", "8b", 0.1522, 0.1814, 0.3894]], "relaxed_in": "r²SCAN", "starting_structure": "a calculated one from the Alexandria database"}, "values": {"gap_slope_with_pressure_meV_per_GPa": -2.6, "gap_slope_with_log_volume_eV": 0.46, "least_direct_gap_slope_with_log_volume_eV": 0.33, "log_moment_slope_with_log_volume": 0.59, "hydrostatic_bulk_modulus_GPa": 173}, "ground_state": {"method": "r²SCAN", "program": "dft", "energy_above_hull_meV_per_atom": 40, "band_gap_eV": 0.44, "magnetic_order": "antiferromagnetic"}, "notes_on_the_results": {"notes": ["With 2% less and more volume (steps of 0.02 in ln V), and the shape and atoms relaxed, in the same magnetic order, the pressure changes by +3.62 and −3.31 GPa, which is a bulk modulus of 173 GPa. Each 1% of volume changes a by 0.35%, b by 0.35% and c by 0.30%.", "The r²SCAN gap changes by −10 meV when squeezed and by +8 meV when stretched, so dE/d ln V is 0.46 eV and dE/dP is −2.6 meV per GPa.", "The least direct gap changes by −8 meV when squeezed and by +5 meV when stretched, so its dE/d ln V is 0.33 eV and its dE/dP is −1.9 meV per GPa.", "The integral of the spin density's size, which is 0.39 μB per atom, changes by −1.17% when squeezed and by +1.20% when stretched, so d ln m/d ln V is 0.59.", "A slope of under 1 eV in the volume is within the method's error, so even its sign is unsure.", "The remaining notes are on the crystal's structure and ground state.", "Without a U, the gap in r²SCAN of a compound with moments on an open d shell can be several times too narrow."]}, "run_times": {"this_property": ["r²SCAN relaxation in a fixed cell, 7 runs (24 atoms, 150 k-points, spin-polarised): from 23 s (2 steps) to 90 s (4 steps) on 16 vCPUs, summing to 4.8 min.", "r²SCAN single point with band energies, 3 runs (24 atoms, 150 k-points, spin-polarised): from 17 s to 46 s (both of those: bands at 29 k-points) on 16 vCPUs, summing to 86 s.", "Together these used 99 vCPU-minutes."]}}